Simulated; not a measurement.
{"formula": "CaTiSiO5", "space_group": "C2/c", "property": "the elastic constants, and the bulk, shear and Young's moduli, in a hybrid", "method": {"name": "small strains in a hybrid, starting from the crystal as relaxed in HSEsol", "program": "dft", "run_in": "HSEsol", "as_run": ["The DFT code strained the relaxed crystal in HSEsol. Its stresses are corrected for a coarse k-mesh by runs of r²SCAN."], "by_quantity": ["bulk modulus: HSEsol, Hill's mean"], "in_general": "The crystal is strained slightly along each independent direction, in the hybrid that relaxed it and its own magnetic order. Each cell's atoms are relaxed on a coarse k-mesh, and r²SCAN's change of stress on a fine one corrects for that, except in a magnetic or correlated insulator, or where a strain nearly closes r²SCAN's gap. The moduli are Hill's means at 0 K. The DFT code relaxes the crystal and each strained cell's atoms, and gives the stresses. Our own scripts combine them and fit the constants."}, "notes": ["The DFT code strained the relaxed crystal in HSEsol. Its stresses are corrected for a coarse k-mesh by runs of r²SCAN."], "values": {"bulk_modulus_in_GPa": 141, "shear_modulus_in_GPa": 79, "Young's_modulus_in_GPa": 200}, "structure": {"cell": {"a": 6.531, "b": 8.624, "c": 6.986, "beta": 113.88}, "sites": [["Ca", "4e", 0, 0.3291, 0.25], ["Ti", "4a", 0, 0, 0], ["Si", "4e", 0, 0.681, 0.25], ["O", "4e", 0, 0.0697, 0.25], ["O", "8f", 0.1006, 0.212, 0.6159], ["O", "8f", 0.1863, 0.4358, 0.9097]], "relaxed_in": "HSEsol", "starting_structure": "a calculated one from the Materials Project"}, "notes_on_the_results": {"notes": ["Elastic constants in GPa (atoms relaxed under strains of about 1%, x along a and y in the plane of a and b): C₁₁ = 212, C₁₂ = 83.9, C₁₃ = 67.9, C₂₂ = 346, C₂₃ = 96.4, C₃₃ = 268, C₄₄ = 57.1, C₅₅ = 111, C₆₆ = 75.8, C₁₅ = 49.7, C₂₅ = 8.2, C₃₅ = −19.2, C₄₆ = 25.6.", "A polycrystal, by Hill's mean: bulk modulus 141 GPa, shear modulus 79.1 GPa, Young's modulus 200 GPa, Poisson's ratio 0.26.", "Held at the hybrid's lattice and not its own, and with its atoms relaxed, r²SCAN gives a bulk modulus of 149 GPa and a shear modulus of 71.2 GPa."]}, "run_times": {"this_calculation": ["r²SCAN relaxation in a fixed cell for the elastic constants, 9 runs (16 atoms, 96 k-points): from 7 s (5 steps) to 21 s (6 steps) on 16 vCPUs, summing to 2.1 min.", "HSEsol relaxation in a fixed cell for the elastic constants, 8 runs (16 atoms, 3×3×3 k-mesh): from 38 s (3 steps) to 4.3 min (6 steps) on 16 vCPUs, summing to 18 min.", "r²SCAN single point for the elastic constants, 16 runs (16 atoms): from 8 s (3×3×3 k-mesh) to 21 s (96 k-points) on 4 vCPUs (Intel Xeon), summing to 3.3 min.", "Together these used 5.5 vCPU-hours."]}}